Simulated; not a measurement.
{"formula": "LiAsI4", "space_group": "C2/c", "property": "relaxed structure and formation energy", "method": {"name": "r²SCAN+rVV10", "program": "dft", "known_error": "On layered crystals in our tests, it missed measured formation enthalpies by 0.08 eV per atom and volumes by 1.9% on average. Its competing phases and elements may have used any of our builds. Put on one zero, their energies agreed within 0.13 meV per atom in nine of ten, but about one magnetic run in fifty ended in another state."}, "notes": ["The values with spin–orbit coupling rest on a further run, with no atom moved. All the others leave it out.", "The hull is built from a list of measured and predicted phases of these elements, in the same method. Most of those were relaxed by a learned potential and then loosely by DFT, which in a few left the potential's cell as it was.", "A label such as I1 counts that element's sites, in the structure's order.", "The formation energy is relative to bcc Li, grey As and solid I₂.", "Our list of phases has no other structure of this formula, so none was compared.", "The gap of a halide in r²SCAN+rVV10 is typically 25 to 35% too narrow, by our tests.", "With spin–orbit coupling a gap in r²SCAN+rVV10 is usually too narrow, so it needn't be nearer the real one than the gap without."], "structure": {"cell": {"a": 8.216, "b": 16.706, "c": 7.213, "beta": 124.15}, "sites": [["Li", "4e", 0, 0.0692, 0.25], ["As", "4e", 0, 0.5797, 0.25], ["I", "8f", 0.237, 0.3132, 0.7398], ["I", "8f", 0.2479, 0.4401, 0.2322]], "relaxed_in": "r²SCAN+rVV10", "before_relaxation": {"source": "a calculated one from the Alexandria database", "space_group": "C2/c", "cell": {"a": 8.279, "b": 18.502, "c": 7.332, "beta": 123.74}, "sites": [["Li", "4e", 0, 0.0668, 0.25], ["As", "4e", 0, 0.573, 0.25], ["I", "8f", 0.2381, 0.3285, 0.7437], ["I", "8f", 0.246, 0.448, 0.2261]]}}, "values": {"formation_energy_eV_per_atom": -0.561, "energy_above_hull_meV_per_atom": 26, "cohesive_energy_eV_per_atom": 2.31, "band_gap_eV": 2.17, "gap_is_direct": false, "least_direct_gap_eV": 2.21, "density_g_per_cm3": 4.78, "volume_Å3_per_atom": 34.14, "magnetic_order": "none", "formation_energy_with_spin_orbit_eV_per_atom": -0.551, "band_gap_with_spin_orbit_eV": 2.0, "least_direct_gap_with_spin_orbit_eV": 2.06, "dimensions_of_bonding": 2, "is_polar": false, "nearest_neighbours_Å": {"As–I": 2.68, "Li–I": 2.89}, "neighbours": {"Li": "6 I (2 at 2.89, 2 at 2.94 and 2 at 3.10 Å) [LiI₆ octahedron, angles 86 to 94°]", "As": "6 I (2 at 2.68, 2 at 2.90 and 2 at 3.15 Å) [AsI₆ octahedron, uneven bonds, angles 84 to 96°]", "I1": "1 As at 2.68 Å and 1 Li at 2.89 Å", "I2": "2 As at 2.90 and 3.15 Å and 2 Li at 2.94 and 3.10 Å"}, "lowest_mixture_of_other_formulas": [{"formula": "AsI3", "space_group": "R-3", "share_of_atoms": 0.667, "formation_energy_eV_per_atom": -0.198, "structure_is_from": "the Materials Project"}, {"formula": "LiI", "space_group": "Fm-3m", "share_of_atoms": 0.333, "formation_energy_eV_per_atom": -1.365, "structure_is_from": "the Materials Project"}], "energy_above_that_mixture_meV_per_atom": 26}, "notes_on_the_results": {"notes": ["DFT reaches this structure both by itself and after a learned potential has taken the relaxation's first steps. No distortion of lower symmetry was looked for, except any that an order of spins or orbitals brings, so the crystal may be unstable against one.", "Through its 6 I, Li shares edges with 2 Li and 4 As, and corners with 2 As. Through its 6 I, As shares edges with 4 Li and 2 As, and corners with 2 Li.", "The strongest bonds, judged by their lengths, form layers, and the shortest contact between those is I–I at 4.16 Å.", "No moments survive from a start with parallel spins.", "The band gap is indirect, from a point near k = (0.11, 1, −0.05) to a point near k = (0.41, 1, 0). The least direct gap lies at a point near k = (0.11, 1, −0.08). Here k is in the reciprocal axes of the conventional cell."]}, "run_times": {"relaxation_and_ground_state": ["The learned potential PET-MAD, first guess at the structure, which DFT may not use (12 atoms): 11 s on 4 vCPUs (Intel Xeon).", "r²SCAN+rVV10 single point, 3 runs (12 atoms): from 14 s (16 k-points) to 52 s (24 k-points, spin-polarised) on 4 vCPUs (Intel Xeon), summing to 1.9 min.", "r²SCAN+rVV10 relaxation, 3 runs (12 atoms): from 5 s (16 k-points, 6 steps) to 21 s (24 k-points, 9 steps) on 16 vCPUs, summing to 39 s.", "r²SCAN+rVV10 relaxation (12 atoms, 16 k-points, 7 steps): 30 s on 4 vCPUs (Intel Xeon).", "r²SCAN+rVV10 single point with band energies, 3 runs (12 atoms, 24 k-points): from 10 s (bands at 46 k-points) to 23 s (bands at 45 k-points) on 16 vCPUs (Intel Xeon), summing to 44 s.", "r²SCAN+rVV10 single point with band energies (12 atoms, 24 k-points, bands at 15 k-points): 31 s on 4 vCPUs (Intel Xeon).", "r²SCAN+rVV10+SOC single point with band energies, 2 runs (12 atoms, 16 k-points): 16 s (bands at 13 k-points) and 26 s (with a search for the band edges over many further k-points) on 16 vCPUs (Intel Xeon).", "Together these used 46 vCPU-minutes."]}}